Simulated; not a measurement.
{"formula": "Sr12Ti8O27", "space_group": "P-1", "property": "orbital make-up of the electronic states", "method": {"name": "r²SCAN+U (U = 1.4 eV on Ti), with Löwdin's projections of the states", "program": "our DFT code", "known_error": "In our tests on eleven compounds of Cr to Ni, VASP's U, which acts on other orbitals than our DFT code's, gave the d states 1 to 9 points more of the valence edge, in one made the lowest empty state another band's, and moved the d states' centre up by up to 0.4 eV and the anion's p down by up to 0.6 in the five where those were compared, while another choice of orbitals often changes a share by 10 to 60% of itself."}, "notes": ["Our DFT code projects the states on free atoms' orbitals, made orthogonal by Löwdin's method, and our own script averages over energy, so counts and shares are approximate.", "A shell's centre is the mean energy of the middle 80% of its filled states, over all its element's atoms, and its marks are the means around their 10% and 90% points. Its count includes its share of the bonds, so a formally empty shell has one too.", "What a shell has below the lowest energy that is counted, as in the 2s bands of N, O and F, is left out, so its count can be short.", "Energies are from the valence-band top, and states are counted down to −12 eV. A shell may have gaps between its marks, so its centre is a mean and needn't be a level. Weight in a distant band can pull a mark far out, and the centre too.", "The U lowers the filled states of the shell that it acts on and raises the empty ones, so these figures depend on its size.", "The shares of the highest filled and the lowest empty state are means over any states that are degenerate with them. Those within 0.3 eV can differ, since a flatter band nearby can outweigh that state.", "The rest of the states lies in shells that aren't named, such as most elements' outer s, or in no orbital, as between the atoms. Most metals' empty p shells aren't projected on, so their neighbours' counts and shares take in part of that weight.", "The empty d shell of Sr is projected on for the shares, and not for the counts.", "The d shell of Sr is wide enough to take in part of the neighbours' states, so its weight in the filled states can be too high.", "The remaining notes are on the crystal's structure and ground state.", "r²SCAN+U can choose the wrong magnetic order, or give one to a crystal that really has none.", "A U can give moments to a compound with one d electron that really has none, as it does the metal SrVO₃, and VO₂, whose ions really pair."], "caution": "The crystal's structure or ground state is in some doubt; see the notes after the results.", "values": {"filled_shells": {"Ti 3d": {"electrons_per_atom": 2.0, "centre_eV": -5.67, "lower_mark_eV": -6.8, "upper_mark_eV": -1.9}, "O 2p": {"electrons_per_atom": 5.1, "centre_eV": -4.95, "lower_mark_eV": -6.6, "upper_mark_eV": -3.5}}, "shares_within_0.3_eV_of_the_valence_band_top_percent": {"Ti 3d": 85, "O 2p": 12, "Sr 4d": 2, "the rest": 1}, "shares_within_0.3_eV_of_the_conduction_band_bottom_percent": {"Ti 3d": 85, "O 2p": 9, "Sr 4d": 5, "the rest": 1}, "shares_of_the_highest_filled_state_percent": {"Ti 3d": 81, "O 2p": 17, "Sr 4d": 1, "the rest": 1}, "shares_of_the_lowest_empty_state_percent": {"Ti 3d": 87, "O 2p": 7, "Sr 4d": 6}}, "structure": {"cell": {"a": 7.874, "b": 8.79, "c": 10.513, "alpha": 94.76, "beta": 100.78, "gamma": 116.6}, "sites": [["Sr", "2i", 0.022, 0.3489, 0.3673], ["Sr", "2i", 0.1119, 0.7424, 0.9993], ["Sr", "2i", 0.2335, 0.163, 0.6321], ["Sr", "2i", 0.2522, 0.8357, 0.3612], ["Sr", "2i", 0.369, 0.2565, 0.9998], ["Sr", "2i", 0.4926, 0.6558, 0.6335], ["Ti", "2i", 0.0712, 0.0484, 0.1927], ["Ti", "2i", 0.1792, 0.4531, 0.8062], ["Ti", "2i", 0.3237, 0.5491, 0.1941], ["Ti", "2i", 0.4175, 0.9453, 0.7826], ["O", "1a", 0, 0, 0], ["O", "2i", 0.0567, 0.209, 0.8056], ["O", "2i", 0.072, 0.5481, 0.1933], ["O", "2i", 0.113, 0.4153, 0.6124], ["O", "2i", 0.1426, 0.0978, 0.3877], ["O", "2i", 0.1951, 0.955, 0.8203], ["O", "2i", 0.201, 0.3058, 0.1942], ["O", "2i", 0.2483, 0.4981, 0.0001], ["O", "2i", 0.3121, 0.7127, 0.8199], ["O", "2i", 0.3299, 0.0454, 0.1834], ["O", "2i", 0.348, 0.8999, 0.6042], ["O", "2i", 0.4017, 0.6068, 0.388], ["O", "2i", 0.4286, 0.4525, 0.8083], ["O", "2i", 0.4462, 0.8028, 0.1815]], "relaxed_in": "r²SCAN+U (U = 1.4 eV on Ti)", "starting_structure": "a guess, made by putting other elements into another crystal's structure, and relaxing or resizing it with learned potentials"}, "ground_state": {"method": "r²SCAN+U", "program": "our DFT code", "energy_above_hull_meV_per_atom": 7, "magnetic_order": "antiferromagnetic"}, "notes_on_the_results": {"notes": ["The remaining notes are on the crystal's structure and ground state.", "The lowest calculated mixture of competing phases rests on the fitted energy of Ti, with which that metal's compounds are usually off by 0.1 eV for each of its atoms, and seldom by over 0.3. Alloys and other metal-rich compounds of Ti are left out in r²SCAN+U, and one of them might lower the mixture.", "The electrons with a U may settle in several states, and this is the lowest that a search found in this cell."]}, "run_times": {"this_property": ["Our DFT code, r²SCAN+U single point with density of states, 2 runs (94 atoms, 36 k-points, 168-point k-mesh for the density of states, spin-polarised): 17 to 19 min each on 32 vCPUs (AMD EPYC).", "Of these, the runs added for the analysis of the shells (methods run: r²SCAN+U) used 9.9 vCPU-hours.", "Of these, the runs added for the analysis of the band edges (methods run: r²SCAN+U) used 9.0 vCPU-hours.", "A calculation may also rest on runs that weren't added for it."]}}